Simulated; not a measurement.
{"material": "amorphous SiO₂/largely crystalline HfO₂ with an oxide layer of Ac, at 10.9×10¹⁴ cations/cm²", "family": "thinner and thicker dipole layers between amorphous silica and largely crystalline hafnia", "design": {"dopant": "Ac", "codopant": null, "share": 50, "cations": 12}, "added_cations_1e14_per_cm2": {"Ac": 10.88}, "method": "Learned potentials made this structure. NEP89 quenched the two films, and PET-MAD relaxed them, and then, with every mass set to 25 u, melted the middle of the stack at 5000 K, held it at 3200 K for 4.5 ps, cooled it to 1400 K in 9 ps and then to 100 K, and relaxed it. r²SCAN at 500 eV (PAW, Γ point, dipole correction) then relaxed it for up to 12 steps, towards 0.12 eV/Å. Atoms tagged 0 stayed where the potentials put them, and those tagged 2 moved as one body. The undoped stacks' and crystalline oxides' values were calculated beforehand in the DFT code, with the same PAW files. A threshold shift is the vacuum step of a blank, which is the same stack with a layer of HfO₂, less this stack's. The blank's layer has as many cations as this one. What HSE06 adds to the blank is taken from a blank with eight. No cell was tested for whether bonds still join the silica to the hafnia.", "check_against_measurements": "At this dose the method failed its check. With La, Al and Y, mean shifts from the blank were 0.37 V off, where predicting no shift gives 0.29, though the three came out in the measured order. From the stack with no layer, which wasn't the check's zero, they were 0.20 V off. The measured values were interpolated or scaled from other doses, and the other elements and quantities are unchecked at this one. No measured shift was compared for Ac.", "limits": "There is no silicon channel, gate metal or fixed charge, and the layer was put at the interface by hand. The potentials have no explicit long-range electrostatics. PET-MAD's energies favour large dipoles more than r²SCAN's do, so it probably exaggerates differences between layers. The slab's free faces can set its gap. The melt's height is fixed by an assumed volume for each oxide, which the added thickness mostly repeats.", "note": "This is one small glass. Its step scatters from glass to glass by 0.6 to 1.2 V, depending on the layer, so only the mean of many is a prediction. A state's shares are as the DFT code divides it among the atoms, and another division would give other shares.", "zero_of_the_shifts": "The blank only adds HfO₂ to HfO₂, which should shift nothing, yet its vacuum step lies 0.41 ± 0.05 V from that of the stack with no layer, for an unknown cause. So the zero of these shifts is unsure by about that much, and those from the blank were mostly more negative than the measured ones.", "threshold_shift_of_all_cells_V": {"mean": -0.761, "standard_error": 0.081, "cells": 127, "mean_from_the_stack_with_no_layer": -0.349}, "r2SCAN": {"vacuum_step_hafnia_less_silica_eV": -1.898, "slab_gap_eV": 2.822, "highest_filled_state_shares": {"O": 0.92, "Si": 0.0, "Hf": 0.0, "Ac": 0.08}, "lowest_empty_state_shares": {"O": 0.4, "Si": 0.0, "Hf": 0.6, "Ac": 0.0}, "threshold_shift_V": 0.829, "largest_force_left_eV_per_angstrom": 0.1, "dopants": {"Ac": {"effective_coordination_number": 5.37, "oxygen_bond_angstrom": 2.515, "share_of_its_oxygens_on_Si": 0.49, "share_of_its_oxygens_on_Hf": 0.31}}, "Si_O_Si_bridges": 41, "oxygens_on_one_Si": 14, "O_O_bonds": 0}, "structure_from_the_learned_potentials": {"cell_angstrom": [10.5, 10.5, 32.0], "elements": "O O Si O Si O Si O O O O Si O Si O O Si O O O O O O Si O O O O Si O O O Si Si Si O O Si O O Si O Si O O Si Si O O Si O Si Si O Si Si O O O O O O O O O O O Si O O Si Si O O Hf Hf O O O Hf Hf O O O O Hf Hf O Hf O Hf Hf O O O O O O O Hf Hf O O O O O O O O O Hf Hf O O O Hf Hf O O Hf O Hf O O O O Hf O Hf Hf O Hf Hf O O O O O Hf O Hf O O O Ac O O Ac Ac Ac Ac O Ac O O Ac O O O O Ac Ac O O Ac O O O O Ac O O O Ac", "tags": "000011001110110101010000001100001000010110110011101011110100011001001010111221221112122122212111212211112111122112121222212221112221122212121221111111111111111111111111111111", "positions_angstrom": [[2.664, 7.051, 7.692], [5.564, 3.476, 8.163], [6.219, 0.589, 7.193], [2.446, 10.055, 9.103], [0.578, 9.61, 17.5], [6.161, 0.336, 10.568], [6.163, 3.412, 6.663], [1.375, 8.033, 5.659], [4.255, 9.497, 17.019], [7.45, 6.879, 10.602], [9.55, 7.261, 12.683], [8.824, 4.387, 7.481], [9.523, 9.948, 17.838], [6.511, 5.719, 13.484], [7.292, 1.156, 8.305], [9.663, 7.09, 9.866], [5.41, 6.345, 6.169], [4.004, 7.028, 10.097], [6.736, 7.254, 5.86], [0.195, 9.958, 10.442], [0.376, 8.959, 7.911], [8.032, 5.595, 8.161], [9.531, 3.603, 8.721], [0.558, 3.048, 8.743], [3.46, 4.846, 8.742], [6.916, 9.828, 6.459], [0.414, 3.428, 18.549], [7.012, 2.879, 10.467], [0.179, 8.973, 6.312], [4.008, 6.889, 5.475], [3.392, 2.081, 8.764], [5.607, 4.732, 5.846], [1.08, 4.25, 11.622], [7.649, 8.38, 6.651], [3.836, 6.4, 8.619], [9.908, 4.815, 6.34], [5.872, 1.86, 6.196], [9.46, 10.372, 11.394], [5.21, 6.528, 7.768], [1.628, 7.898, 10.269], [9.447, 4.563, 13.637], [7.77, 8.082, 8.261], [2.686, 7.092, 11.196], [9.778, 0.076, 12.964], [9.162, 8.438, 6.013], [3.307, 0.58, 8.141], [8.219, 6.827, 9.127], [10.104, 4.735, 12.115], [2.081, 5.592, 11.484], [0.934, 4.253, 6.235], [9.051, 2.995, 13.74], [4.21, 3.451, 9.027], [7.26, 1.335, 9.954], [6.704, 3.511, 19.103], [1.115, 9.165, 9.375], [5.892, 3.415, 11.493], [0.987, 2.714, 5.613], [5.48, 5.439, 14.706], [1.383, 4.032, 7.764], [1.86, 5.415, 5.602], [4.829, 0.07, 7.889], [1.067, 3.333, 10.254], [8.723, 1.063, 10.616], [2.594, 0.757, 6.686], [7.766, 3.491, 6.681], [6.504, 7.344, 13.241], [0.278, 0.039, 5.806], [2.464, 6.873, 6.072], [5.663, 2.502, 12.798], [0.528, 1.597, 7.995], [8.918, 7.498, 11.282], [1.073, 1.298, 6.465], [7.868, 3.068, 21.791], [4.694, 5.15, 20.812], [8.99, 4.948, 22.327], [2.472, 8.675, 26.104], [1.002, 8.678, 24.71], [2.18, 3.464, 15.894], [8.973, 8.686, 24.503], [2.474, 1.673, 26.103], [8.935, 8.832, 22.375], [10.262, 10.361, 22.808], [2.23, 6.775, 22.529], [1.326, 10.426, 26.525], [7.187, 5.479, 21.549], [2.473, 5.171, 26.101], [10.39, 3.424, 24.988], [9.998, 1.233, 20.594], [7.727, 5.176, 26.088], [3.771, 6.924, 26.474], [5.136, 6.925, 24.998], [3.553, 1.748, 22.267], [3.77, 10.424, 26.479], [4.87, 3.46, 22.851], [3.54, 6.392, 16.821], [4.748, 8.776, 20.805], [8.973, 1.675, 24.506], [7.319, 8.334, 21.215], [1.005, 5.174, 24.705], [5.134, 10.425, 25.001], [3.523, 5.18, 22.49], [4.824, 6.996, 22.799], [4.846, 10.388, 22.834], [1.069, 10.468, 16.219], [3.719, 8.679, 24.518], [5.796, 6.958, 19.004], [7.732, 0.127, 22.3], [3.362, 3.564, 18.558], [2.429, 3.63, 21.935], [6.248, 8.676, 24.705], [5.137, 3.424, 24.998], [1.892, 3.656, 19.822], [10.164, 3.367, 22.89], [6.251, 1.673, 24.711], [5.266, 2.685, 16.064], [10.392, 6.926, 24.987], [3.43, 8.741, 22.424], [9.024, 6.928, 26.456], [6.58, 10.423, 26.523], [7.726, 8.677, 26.09], [8.976, 5.177, 24.503], [5.873, 6.899, 20.991], [1.326, 3.425, 26.525], [9.022, 10.428, 26.466], [3.722, 1.672, 24.517], [2.379, 0.022, 22.43], [1.112, 10.477, 20.764], [2.116, 8.587, 20.801], [7.728, 1.674, 26.094], [10.388, 10.428, 24.991], [3.771, 3.421, 26.474], [6.143, 10.335, 21.11], [9.169, 1.642, 22.387], [6.251, 5.176, 24.704], [6.581, 3.429, 26.519], [1.329, 6.923, 26.519], [9.855, 6.94, 22.78], [9.021, 3.427, 26.459], [0.806, 6.911, 21.081], [3.722, 5.171, 24.518], [6.11, 3.591, 20.966], [1.004, 1.676, 24.709], [6.582, 6.927, 26.518], [5.182, 1.693, 20.961], [1.163, 5.276, 16.835], [6.625, 9.871, 14.152], [10.076, 8.605, 20.712], [3.306, 8.011, 18.593], [3.683, 3.492, 13.992], [0.522, 1.697, 14.498], [8.791, 1.934, 18.442], [7.154, 7.941, 16.288], [3.298, 1.289, 16.928], [3.455, 7.852, 12.386], [1.956, 5.82, 19.758], [4.984, 8.157, 15.24], [0.827, 7.996, 17.425], [10.431, 5.056, 14.827], [1.649, 3.275, 12.77], [4.512, 3.493, 10.63], [5.219, 4.683, 17.428], [7.866, 8.423, 18.515], [2.324, 1.628, 20.504], [8.386, 9.078, 11.342], [7.058, 1.722, 14.629], [10.102, 5.302, 20.785], [8.031, 5.368, 13.901], [6.101, 4.925, 12.113], [8.844, 1.685, 16.189], [5.66, 8.74, 11.34], [3.048, 1.326, 14.62], [1.524, 10.185, 18.747], [7.002, 10.495, 19.319], [8.576, 8.547, 14.427]]}, "structure_after_r2SCAN": {"cell_angstrom": [10.5, 10.5, 32.0], "elements": "O O Si O Si O Si O O O O Si O Si O O Si O O O O O O Si O O O O Si O O O Si Si Si O O Si O O Si O Si O O Si Si O O Si O Si Si O Si Si O O O O O O O O O O O Si O O Si Si O O Hf Hf O O O Hf Hf O O O O Hf Hf O Hf O Hf Hf O O O O O O O Hf Hf O O O O O O O O O Hf Hf O O O Hf Hf O O Hf O Hf O O O O Hf O Hf Hf O Hf Hf O O O O O Hf O Hf O O O Ac O O Ac Ac Ac Ac O Ac O O Ac O O O O Ac Ac O O Ac O O O O Ac O O O Ac", "tags": "000011001110110101010000001100001000010110110011101011110100011001001010111221221112122122212111212211112111122112121222212221112221122212121221111111111111111111111111111111", "positions_angstrom": [[2.664, 7.051, 7.692], [5.564, 3.476, 8.163], [6.219, 0.589, 7.193], [2.446, 10.055, 9.103], [0.553, 9.218, 17.336], [6.171, 0.354, 10.555], [6.163, 3.412, 6.663], [1.375, 8.033, 5.659], [4.213, 9.131, 16.903], [7.46, 6.831, 10.591], [9.578, 7.171, 12.653], [8.824, 4.387, 7.481], [9.509, 9.594, 17.691], [6.553, 5.539, 13.418], [7.292, 1.156, 8.305], [9.677, 7.052, 9.829], [5.41, 6.345, 6.169], [4.004, 7.013, 10.098], [6.736, 7.254, 5.86], [0.225, 9.927, 10.451], [0.376, 8.959, 7.911], [8.032, 5.595, 8.161], [9.531, 3.603, 8.721], [0.558, 3.048, 8.743], [3.46, 4.846, 8.742], [6.916, 9.828, 6.459], [0.436, 2.943, 18.418], [7.075, 2.883, 10.362], [0.179, 8.973, 6.312], [4.008, 6.889, 5.475], [3.392, 2.081, 8.764], [5.607, 4.732, 5.846], [1.085, 4.2, 11.6], [7.649, 8.38, 6.651], [3.836, 6.4, 8.619], [9.908, 4.815, 6.34], [5.872, 1.86, 6.196], [9.446, 10.298, 11.357], [5.21, 6.528, 7.768], [1.651, 7.87, 10.265], [9.433, 4.322, 13.527], [7.77, 8.082, 8.261], [2.697, 7.037, 11.202], [9.685, -0.031, 12.936], [9.162, 8.438, 6.013], [3.307, 0.58, 8.141], [8.213, 6.823, 9.127], [10.087, 4.661, 12.037], [2.074, 5.54, 11.454], [0.934, 4.253, 6.235], [9.036, 2.761, 13.508], [4.21, 3.451, 9.027], [7.287, 1.314, 9.938], [6.696, 3.096, 18.95], [1.132, 9.136, 9.379], [5.953, 3.368, 11.4], [0.987, 2.714, 5.613], [5.463, 5.233, 14.585], [1.383, 4.032, 7.764], [1.86, 5.415, 5.602], [4.829, 0.07, 7.889], [1.104, 3.296, 10.226], [8.75, 1.008, 10.572], [2.594, 0.757, 6.686], [7.766, 3.491, 6.681], [6.581, 7.144, 13.206], [0.278, 0.039, 5.806], [2.464, 6.873, 6.072], [5.762, 2.419, 12.67], [0.528, 1.597, 7.995], [8.934, 7.421, 11.261], [1.073, 1.298, 6.465], [7.858, 2.576, 21.562], [4.655, 4.675, 20.646], [8.927, 4.464, 22.133], [2.405, 8.184, 25.937], [0.934, 8.187, 24.543], [2.225, 3.12, 15.786], [8.905, 8.195, 24.336], [2.407, 1.182, 25.936], [8.909, 8.356, 22.194], [10.228, 9.884, 22.677], [2.184, 6.286, 22.412], [1.259, 9.936, 26.357], [7.102, 4.975, 21.467], [2.406, 4.68, 25.934], [10.322, 2.934, 24.821], [10.005, 0.764, 20.449], [7.659, 4.686, 25.921], [3.704, 6.433, 26.306], [5.069, 6.435, 24.831], [3.53, 1.261, 22.086], [3.702, 9.933, 26.312], [4.822, 2.986, 22.712], [3.471, 6.033, 16.682], [4.706, 8.285, 20.652], [8.906, 1.185, 24.339], [7.274, 7.843, 21.117], [0.937, 4.683, 24.538], [5.066, 9.934, 24.833], [3.477, 4.691, 22.297], [4.78, 6.504, 22.658], [4.82, 9.884, 22.702], [1.058, 10.054, 16.058], [3.651, 8.188, 24.351], [5.852, 6.474, 18.863], [7.717, -0.349, 22.141], [3.396, 3.096, 18.428], [2.4, 3.118, 21.808], [6.181, 8.186, 24.537], [5.07, 2.934, 24.83], [1.923, 3.142, 19.648], [10.117, 2.897, 22.735], [6.183, 1.183, 24.544], [5.31, 2.369, 15.89], [10.324, 6.435, 24.819], [3.396, 8.251, 22.254], [8.956, 6.438, 26.289], [6.513, 9.932, 26.355], [7.658, 8.186, 25.922], [8.909, 4.687, 24.336], [5.844, 6.412, 20.824], [1.259, 2.935, 26.357], [8.954, 9.937, 26.299], [3.655, 1.181, 24.35], [2.36, -0.461, 22.277], [1.098, 10.004, 20.592], [2.065, 8.101, 20.674], [7.66, 1.184, 25.926], [10.321, 9.937, 24.824], [3.703, 2.93, 26.306], [6.129, 9.836, 20.95], [9.133, 1.164, 22.194], [6.183, 4.686, 24.536], [6.514, 2.938, 26.352], [1.261, 6.432, 26.352], [9.839, 6.459, 22.65], [8.954, 2.936, 26.292], [0.776, 6.43, 20.944], [3.655, 4.681, 24.35], [6.082, 3.117, 20.768], [0.937, 1.186, 24.542], [6.515, 6.436, 26.35], [5.175, 1.205, 20.832], [1.177, 4.924, 16.726], [6.45, 9.645, 13.798], [10.04, 8.146, 20.559], [3.292, 7.659, 18.423], [3.716, 3.195, 13.847], [0.521, 1.511, 14.448], [8.78, 1.513, 18.284], [7.11, 7.729, 16.152], [3.333, 0.937, 16.707], [3.43, 7.735, 12.447], [1.932, 5.29, 19.734], [4.836, 7.846, 15.005], [0.742, 7.588, 17.316], [10.408, 4.682, 14.764], [1.614, 3.192, 12.725], [4.528, 3.443, 10.614], [5.209, 4.345, 17.237], [7.895, 7.959, 18.328], [2.348, 1.128, 20.351], [8.404, 9.001, 11.271], [7.113, 1.463, 14.407], [9.93, 4.936, 20.571], [8.044, 5.129, 13.861], [6.16, 4.861, 11.994], [8.903, 1.364, 16.01], [5.705, 8.792, 11.501], [3.071, 0.989, 14.396], [1.51, 9.737, 18.609], [7.006, 10.038, 19.226], [8.528, 8.458, 14.357]]}, "run_times": ["melt and quench of 2 cells with the learned potential PET-MAD, 64 runs (174 atoms): 2,699 to 5,147 s each on 4 vCPUs (AMD EPYC, Intel Xeon).", "r²SCAN relaxation, 128 runs (174 atoms): 419 to 4,135 s each on 16 vCPUs (AMD EPYC, Intel Xeon).", "a step, with no result as it stopped with an error, 8 runs: 7 to 9 s each on 16 vCPUs (AMD EPYC, Intel Xeon)."]}